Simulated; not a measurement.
{"formula": "NaGaWO5", "space_group": "C2/c", "property": "orbital make-up of the electronic states", "method": {"name": "r²SCAN, with Löwdin's projections of the states", "program": "our DFT code", "known_error": "In our tests on 61 crystals, our DFT code and VASP agreed within 0.05 eV on a centre and 1 point on a share nine times in ten, but another choice of orbitals often changes a share by 10 to 60% of itself, and typically moves a centre by 0.1 eV, or by 0.3 for an early metal's d and 0.7 for a metal's p."}, "notes": ["Our DFT code projects the states on free atoms' orbitals, made orthogonal by Löwdin's method, and our own script averages over energy, so counts and shares are approximate.", "A shell's centre is the mean energy of the middle 80% of its filled states, over all its element's atoms, and its marks are the means around their 10% and 90% points. Its count includes its share of the bonds, so a formally empty shell has one too.", "What a shell has below the lowest energy that is counted, as in the 2s bands of N, O and F, is left out, so its count can be short.", "Energies are from the valence-band top, and states are counted down to −12 eV, or −17 for Ga 4s. A shell may have gaps between its marks, so its centre is a mean and needn't be a level. Weight in a distant band can pull a mark far out, and the centre too.", "The shares of the highest filled and the lowest empty state are means over any states that are degenerate with them. Those within 0.3 eV can differ, since a flatter band nearby can outweigh that state.", "The rest of the states lies in shells that aren't named, such as most elements' outer s, or in no orbital, as between the atoms. Most metals' empty p shells aren't projected on, so their neighbours' counts and shares take in part of that weight.", "These states are calculated without spin–orbit coupling, which would split W 5d.", "The remaining notes are on the crystal's structure and ground state.", "The gap in r²SCAN is typically 20 to 30% too narrow, by our tests."], "structure": {"cell": {"a": 6.8, "b": 8.988, "c": 7.375, "beta": 114.93}, "sites": [["Na", "4e", 0, 0.3269, 0.25], ["Ga", "4e", 0, 0.6867, 0.25], ["W", "4a", 0, 0, 0], ["O", "4e", 0, 0.06, 0.25], ["O", "8f", 0.0975, 0.1953, 0.6031], ["O", "8f", 0.2078, 0.4408, 0.9133]], "relaxed_in": "r²SCAN", "starting_structure": "a calculated one from the Alexandria database"}, "values": {"filled_shells": {"Ga 4s": {"electrons_per_atom": 0.4, "centre_eV": -5.77, "lower_mark_eV": -6.6, "upper_mark_eV": -3.0}, "Ga 4p": {"electrons_per_atom": 0.7, "centre_eV": -3.4, "lower_mark_eV": -5.1, "upper_mark_eV": -1.3}, "W 5d": {"electrons_per_atom": 3.0, "centre_eV": -4.21, "lower_mark_eV": -6.1, "upper_mark_eV": -2.4}, "O 2p": {"electrons_per_atom": 4.9, "centre_eV": -2.2, "lower_mark_eV": -5.1, "upper_mark_eV": -0.5}}, "shares_within_0.3_eV_of_the_valence_band_top_percent": {"O 2p": 98, "the rest": 2}, "shares_within_0.3_eV_of_the_conduction_band_bottom_percent": {"W 5d": 67, "O 2p": 25, "Ga 4s": 3, "Ga 4p": 2, "the rest": 3}, "shares_of_the_highest_filled_state_percent": {"O 2p": 98, "the rest": 1}, "shares_of_the_lowest_empty_state_percent": {"W 5d": 67, "O 2p": 22, "Ga 4s": 7, "the rest": 4}}, "ground_state": {"method": "r²SCAN", "program": "our DFT code", "energy_above_hull_meV_per_atom": 36, "magnetic_order": "none"}, "run_times": {"this_property": ["Our DFT code, r²SCAN single point with density of states (16 atoms, 100 k-points, 1,089-point k-mesh for the density of states): 34 s on 16 vCPUs (Intel Xeon)."]}}